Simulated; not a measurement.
{"formula": "LiInAl2Cl8", "space_group": "P-3m1", "property": "relaxed structure and formation energy", "method": {"name": "r²SCAN+rVV10", "program": "dft"}, "notes": ["A learned potential took the relaxation's first steps, and DFT finished it. No distortion of lower symmetry was looked for, except any that an order of spins or orbitals brings, so the crystal may be unstable against one.", "The hull is built from a list of measured and predicted phases of these elements, in the same method. Most of those were relaxed by a learned potential and then loosely by DFT, which in a few left the potential's cell as it was.", "A label such as Cl1 counts that element's sites, in the structure's order.", "The formation energy is relative to bcc Li, fcc In, fcc Al and Cl₂ molecules.", "Our list of phases has no other structure of this formula, so none was compared.", "The gap of a halide in r²SCAN+rVV10 is typically 25 to 35% too narrow, by our tests."], "structure": {"cell": {"a": 6.925, "c": 8.319}, "sites": [["Li", "1a", 0, 0, 0], ["In", "1b", 0, 0, 0.5], ["Al", "2d", "1/3", "2/3", 0.2831], ["Cl", "2d", "1/3", "2/3", 0.5384], ["Cl", "6i", 0.1655, 0.8345, 0.1931]], "relaxed_in": "r²SCAN+rVV10", "before_relaxation": {"source": "a calculated one from the Alexandria database", "space_group": "P-3m1", "cell": {"a": 7.073, "c": 8.709}, "sites": [["Li", "1a", 0, 0, 0], ["In", "1b", 0, 0, 0.5], ["Al", "2d", "1/3", "2/3", 0.2748], ["Cl", "2d", "1/3", "2/3", 0.5199], ["Cl", "6i", 0.1666, 0.8334, 0.1917]]}}, "values": {"formation_energy_eV_per_atom": -1.734, "energy_above_hull_meV_per_atom": 49, "cohesive_energy_eV_per_atom": 3.59, "band_gap_eV": 4.71, "gap_is_direct": false, "least_direct_gap_eV": 4.74, "density_g_per_cm3": 2.21, "volume_Å3_per_atom": 28.79, "magnetic_order": "none", "dimensions_of_bonding": 3, "is_polar": false, "nearest_neighbours_Å": {"Al–Cl": 2.12, "Li–Cl": 2.55, "In–Cl": 3.23}, "neighbours": {"Li": "6 Cl at 2.55 Å [LiCl₆ octahedron, angles 85 to 95°]", "In": "6 Cl at 3.23 Å", "Al": "4 Cl (1 at 2.12 and 3 at 2.15 Å) [AlCl₄ tetrahedron]", "Cl1": "1 Al at 2.12 Å", "Cl2": "1 Al at 2.15 Å, 1 Li at 2.55 Å and 1 In at 3.23 Å"}, "lowest_mixture_of_other_formulas": [{"formula": "LiAlCl4", "space_group": "P2_1/c", "share_of_atoms": 0.5, "formation_energy_eV_per_atom": -1.956, "structure_is_from": "the Materials Project"}, {"formula": "InAlCl4", "space_group": "P2_1/c", "share_of_atoms": 0.5, "formation_energy_eV_per_atom": -1.61, "structure_is_by_analogy": true}], "energy_above_that_mixture_meV_per_atom": 49}, "notes_on_the_results": {"notes": ["Through its 6 Cl, Li shares faces with 2 In, and corners with 6 Al. Through its 6 Cl, In shares faces with 2 Li, and corners with 6 Al. Through its 4 Cl, Al shares corners with 3 Li and 3 In.", "No moments survive from a start with parallel spins.", "The band gap is indirect, from H to L. The least direct gap lies at L."], "on_the_method": {"known_error": "On compounds with a large volume per atom in our tests, it missed measured formation enthalpies by 0.06 eV per atom and volumes by 1.7% on average. Its competing phases and elements may have used any of our builds. Put on one zero, their energies agreed within 0.13 meV per atom in nine of ten, but about one magnetic run in fifty ended in another state."}}, "run_times": {"relaxation_and_ground_state": ["The learned potential PET-MAD, first guess at the structure, which DFT may not use (12 atoms): 17 s on 4 vCPUs (AMD EPYC).", "r²SCAN+rVV10 single point (12 atoms, 36 k-points, spin-polarised): 16 s on 4 vCPUs (Intel Xeon).", "r²SCAN+rVV10 relaxation (12 atoms, 36 k-points, 7 steps): 16 s on 4 vCPUs (Intel Xeon).", "r²SCAN+rVV10 relaxation (12 atoms, 144 k-points, 2 steps): 8 s on 16 vCPUs (Intel Xeon).", "r²SCAN+rVV10 single point with band energies, 2 runs (12 atoms, 36 k-points): 10 s (bands at 9 k-points) and 15 s (bands at 25 k-points) on 4 vCPUs (Intel Xeon).", "Together these used 7.1 vCPU-minutes."]}}